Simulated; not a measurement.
{"formula": "C16H24N6O22", "space_group": "P-1", "property": "effective masses", "method": {"name": "r²SCAN+rVV10 without spin–orbit coupling or phonons, as the bare bands' conductivity masses, averaged over each edge's carriers at 300 K", "program": "The DFT code and BoltzTraP2 26.3.1"}, "notes": ["A carrier's mass is the harmonic mean over directions.", "The distance to the next band is the least at one k-point, among the states within 0.1 eV of the edge.", "A density-of-states mass gives the effective density of states at 300 K, and can lie under the conductivity mass where a band isn't parabolic.", "Values are capped at 50 mₑ. A heavier mass is only rough, and the interpolation's noise can make it far too light.", "Coordinates of k are in the reciprocal axes of the conventional cell.", "The remaining notes are on the crystal's structure and ground state.", "In a crystal of molecules, the gap in r²SCAN+rVV10 was typically 35 to 45% narrower than by G₀W₀ in our tests."], "caution": "Some of these results are doubtful; see the notes after them.", "values": {"electron_mass_mₑ": "over 50", "electron_masses_by_direction_mₑ": {"at 12° from [1−10]": "over 50", "at 14° from [110]": "over 50", "at 7° from c": "over 50"}, "electron_density_of_states_mass_mₑ": 18, "effective_density_of_conduction_states_at_300_K_per_cm3": 1.8e+21, "conduction_bottom_at": "zone-boundary point k = (0, 0.5, 0.5)", "distance_to_the_next_conduction_band_eV": 0.18, "hole_mass_mₑ": 9.9, "hole_masses_by_direction_mₑ": {"at 10° from the normal to the ab plane": 4.5, "at 9° from b": 20, "at 13° from the normal to the bc plane": 36}, "hole_density_of_states_mass_mₑ": 11, "effective_density_of_valence_states_at_300_K_per_cm3": 8.7e+20, "valence_top_at": "near k = (0.5, 0.2, 0.52)", "distance_to_the_next_valence_band_eV": 0.0}, "structure": {"cell": {"a": 7.136, "b": 9.175, "c": 9.391, "alpha": 83.03, "beta": 85.15, "gamma": 73.17}, "sites": [["C", "2i", 0.1119, 0.2597, 0.3313], ["C", "2i", 0.1417, 0.9714, 0.1947], ["C", "2i", 0.1656, 0.2405, 0.175], ["C", "2i", 0.1868, 0.1075, 0.11], ["C", "2i", 0.2603, 0.3558, 0.9633], ["C", "2i", 0.2813, 0.2228, 0.8971], ["C", "2i", 0.3222, 0.4896, 0.8881], ["C", "2i", 0.3396, 0.2084, 0.7397], ["H", "2i", 0.0158, 0.6224, 0.3064], ["H", "2i", 0.1765, 0.7548, 0.1888], ["H", "2i", 0.1791, 0.5287, 0.2015], ["H", "2i", 0.1924, 0.887, 0.536], ["H", "2i", 0.2368, 0.2354, 0.5103], ["H", "2i", 0.3244, 0.9189, 0.8804], ["H", "2i", 0.3011, 0.7069, 0.8945], ["H", "2i", 0.3256, 0.4812, 0.5783], ["H", "2i", 0.3389, 0.5451, 0.4016], ["H", "2i", 0.3711, 0.6528, 0.5279], ["H", "2i", 0.3741, 0.8454, 0.7315], ["H", "2i", 0.3987, 0.8805, 0.4641], ["O", "2i", 0.0475, 0.661, 0.6288], ["O", "2i", 0.0573, 0.9819, 0.3135], ["O", "2i", 0.1547, 0.6039, 0.2727], ["O", "2i", 0.1986, 0.8488, 0.127], ["O", "2i", 0.2285, 0.3056, 0.6508], ["O", "2i", 0.2457, 0.6155, 0.947], ["O", "2i", 0.2618, 0.1967, 0.4106], ["O", "2i", 0.3306, 0.8374, 0.5471], ["O", "2i", 0.3785, 0.8229, 0.8361], ["O", "2i", 0.4408, 0.4719, 0.7851], ["O", "2i", 0.4821, 0.1021, 0.7077], ["N", "2i", 0.201, 0.3633, 0.1009], ["N", "2i", 0.2453, 0.1, 0.9718], ["N", "2i", 0.3972, 0.5389, 0.5014]], "relaxed_in": "r²SCAN+rVV10", "starting_structure": "a measured one from the Crystallography Open Database"}, "ground_state": {"method": "r²SCAN+rVV10", "program": "dft", "energy_above_hull_meV_per_atom": 148, "magnetic_order": "none"}, "notes_on_the_results": {"notes": ["Electrons, whose edge lies at the zone-boundary point k = (0, 0.5, 0.5): 52 mₑ at 12° from [1−10], 180 at 14° from [110] and 610 at 7° from c, with a harmonic mean of 110. Their density-of-states mass, with all bands and valleys, is 17.6 mₑ. At the edge's own wavevector, the next band lies 0.24 eV higher. Among the states within 0.1 eV of the edge, that vertical distance falls to about 0.18 eV.", "HSE06 puts the valence top at zone-boundary point k = (0.5, 0.5, 0.5), so the holes' masses may differ from these.", "The remaining notes are on the crystal's structure and ground state.", "Its volume ends 6% smaller than in the measured structure from which it began. The calculation leaves out thermal and zero-point expansion."], "on_the_method": {"known_error": "We have no test on crystals of molecules or on bands as narrow as its electrons' and holes', whose masses depend strongly on the functional, and whose real carriers often hop as small polarons."}}, "run_times": {"this_property": ["r²SCAN+rVV10 single point with band energies, 6 runs (68 atoms, 24 k-points): from 18 s (bands at 1 k-point) to 2.7 min (bands at 320 k-points) on 16 vCPUs, summing to 6.5 min.", "BoltzTraP2, band interpolation and Boltzmann transport (68 atoms, 6 bands, 357 irreducible k-points): 4 s on 4 vCPUs (Intel Xeon).", "Together these used 1.7 vCPU-hours."]}}